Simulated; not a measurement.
{"formula": "Sc5Si3", "space_group": "P6_3/mcm", "property": "relaxed structure and ground state", "method": {"name": "MS2", "program": "VASP 6.6.1", "in_general": "The crystal is relaxed with density functional theory in VASP, a plane-wave PAW code, using MS2, a meta-GGA functional, with spin. DFT starts from a learned potential's guess (PET-MAD or PET-OMat) where that lies near the starting structure, and from the starting structure too where the guess goes far. A few collinear magnetic orders are tried wherever a moment survives, and the relaxation keeps the starting symmetry unless such an order lowers it. All this is at 0 K, for perfectly ordered crystals, without zero-point energy, spin–orbit coupling, a Hubbard U or long-range dispersion forces. VASP gives the energies, forces and stresses, and our own optimiser moves the atoms and the cell, with the stress corrected for the finite cutoff. In our tests, runs on one structure settled in states up to 0.17 eV per atom apart, and volumes were up to 8% too small."}, "values": {"volume_Å3_per_atom": 19.5, "density_g_per_cm3": 3.29, "formation_energy_eV_per_atom": -0.757, "band_gap_eV": 0.0, "magnetic_order": "none"}, "structure": {"cell": {"a": 7.875, "c": 5.81}, "sites": [["Sc", "4d", "1/3", "2/3", 0], ["Sc", "6g", 0.2408, 0, 0.25], ["Si", "6g", 0.6044, 0, 0.25]], "relaxed_in": "MS2", "starting_structure": "a calculated one from the Materials Project", "before_relaxation": {"space_group": "P6_3/mcm", "cell": {"a": 7.895, "c": 5.845}, "sites": [["Sc", "4d", "1/3", "2/3", 0], ["Sc", "6g", 0.2415, 0, 0.25], ["Si", "6g", 0.6053, 0, 0.25]]}}, "notes_on_the_results": {"notes": ["Relaxed Sc₅Si₃: space group P6_3/mcm, 16 atoms in the primitive cell, 19.50 Å³ per atom, 3.29 g/cm³", "Neighbours: Sc1 has 6 Si at 2.82 Å and 8 Sc (2 at 2.90 and 6 at 3.38 Å). Sc2 has 5 Si (2 at 2.72, 1 at 2.86 and 2 at 3.15 Å) and 10 Sc (2 at 3.28, 4 at 3.38 and 4 at 3.47 Å). Si has 9 Sc at 2.72 to 3.15 Å. The shortest Si–Si distance is 3.34 Å.", "Formation energy: −0.757 eV per atom, from hcp Sc (space group P6_3/mmc, ferromagnetic in MS2, unlike the real metal) and Si (space group Fd-3m).", "Magnetism: no moments. No lower state came from starting with parallel spins.", "Band gap (MS2): none, so it is a metal. The density of states at the Fermi level, averaged over about 0.1 eV, is 0.56 per eV per atom."]}, "run_times": {"this_calculation": ["VASP, MS2 single point, 4 runs (16 atoms): from 4.9 min (96 k-points, light settings) to 9.7 min (96 k-points, spin-polarised, light settings) on 4 vCPUs (AMD EPYC), summing to 31 min.", "The learned potential PET-OMat, finite-difference Hessian to precondition DFT's relaxation (16 atoms): 9 s on 4 vCPUs (Intel Xeon).", "VASP, MS2 relaxation (16 atoms, 80 k-points, 3 steps): 3.5 min on 16 vCPUs (AMD EPYC).", "VASP, MS2 single point with band energies (16 atoms, 175 k-points, bands at 64 k-points): 9.4 min on 16 vCPUs (AMD EPYC).", "Together these used 5.5 vCPU-hours."]}}